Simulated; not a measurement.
{"formula": "Tm2Te5", "space_group": "Cmcm", "property": "relaxed structure and formation energy", "method": {"name": "r²SCAN+rVV10", "program": "our DFT code", "known_error": "On layered crystals in our tests, it missed measured formation enthalpies by 0.08 eV per atom and volumes by 1.9% on average. Its competing phases and elements may have used any of our builds. Put on one zero, their energies agreed within 0.13 meV per atom in nine of ten, but about one magnetic run in fifty ended in another state."}, "notes": ["The values with spin–orbit coupling rest on a further run, with no atom moved. All the others leave it out. In our tests on six compounds, our DFT code and VASP differed by 0.01 eV per atom on average in the coupling's effect on the formation energy. The coupling's change in the states at the Fermi level is from a coarse mesh of k-points, which in our tests left it up to 0.06 per eV per atom off.", "The hull is built from a list of measured and predicted phases of these elements, in the same method. Most of those were relaxed by a learned potential and then loosely by DFT, which in a few left the potential's cell as it was.", "The states at the Fermi level are averaged over about 0.1 eV.", "A label such as Tm1 counts that element's sites, in the structure's order.", "Our list of phases has no other structure of this formula, so none was compared.", "Tm is calculated as trivalent, with its 4f electrons held in the core, so their moment and levels are left out. Its PAW file is pslibrary's, regenerated with an added f projector that was set by agreement with VASP.", "Holding 4f in the core leaves false steps in formation energy from one lanthanide to the next. The energy above the hull mostly cancels these steps. A frozen 4f shell overstates the lanthanides' contraction.", "Its values with spin–orbit coupling are our DFT code's without it, plus the changes that VASP finds in r²SCAN, since our DFT code can't add it with our PAW files that hold 4f electrons in the core."], "structure": {"cell": {"a": 4.338, "b": 42.94, "c": 4.315}, "sites": [["Tm", "4c", 0, 0.0994, 0.25], ["Tm", "4c", 0, 0.3072, 0.25], ["Te", "4c", 0, 0.1733, 0.25], ["Te", "4c", 0, 0.3787, 0.25], ["Te", "4c", 0, 0.5434, 0.25], ["Te", "4c", 0, 0.7502, 0.25], ["Te", "4c", 0, 0.9567, 0.25]], "relaxed_in": "r²SCAN+rVV10", "before_relaxation": {"source": "a calculated one from the Materials Project", "space_group": "Cmcm", "cell": {"a": 4.368, "b": 42.947, "c": 4.383}, "sites": [["Tm", "4c", 0, 0.0976, 0.25], ["Tm", "4c", 0, 0.3069, 0.25], ["Te", "4c", 0, 0.1724, 0.25], ["Te", "4c", 0, 0.3799, 0.25], ["Te", "4c", 0, 0.5422, 0.25], ["Te", "4c", 0, 0.75, 0.25], ["Te", "4c", 0, 0.9582, 0.25]]}}, "values": {"formation_energy_eV_per_atom": -1.139, "energy_above_hull_meV_per_atom": 28, "band_gap_eV": 0.0, "states_at_fermi_level_per_eV_per_atom": 0.16, "unenhanced_sommerfeld_coefficient_mJ_per_K2_per_mol_of_atoms": 0.37, "density_g_per_cm3": 8.06, "volume_Å3_per_atom": 28.71, "magnetic_order_without_4f_moments": "none", "formation_energy_with_spin_orbit_eV_per_atom": -1.127, "band_gap_with_spin_orbit_eV": 0.0, "states_at_fermi_level_with_spin_orbit_per_eV_per_atom": 0.16, "dimensions_of_bonding": 2, "is_polar": false, "nearest_neighbours_Å": {"Te–Te": 3.06, "Tm–Te": 3.07}, "neighbours": {"Tm1 and Tm2": "9 Te at 3.07 to 3.28 Å", "Te1 and Te2": "5 Tm at 3.07 to 3.20 Å", "Te3 and Te5": "4 Te at 3.06 Å and 2 Tm at 3.24 Å", "Te4": "4 Te at 3.06 Å and 4 Tm (2 at 3.27 and 2 at 3.28 Å)"}, "lowest_mixture_of_other_formulas": [{"formula": "Tm2Te3", "space_group": "Fddd", "share_of_atoms": 0.714, "formation_energy_eV_per_atom": -1.635, "structure_is_from": "the Materials Project"}, {"formula": "Te", "share_of_atoms": 0.286}], "energy_above_that_mixture_meV_per_atom": 28}, "notes_on_the_results": {"notes": ["DFT reaches this structure both by itself and after a learned potential has taken the relaxation's first steps. No distortion of lower symmetry was looked for, except any that an order of spins or orbitals brings, so the crystal may be unstable against one.", "Through its 9 Te, Tm1 shares faces with 4 Tm, edges with 4 Tm, and corners with 4 Tm. Through its 9 Te, Tm2 shares faces with 4 Tm, edges with 8 Tm, and corners with 4 Tm.", "The strongest bonds, judged by their lengths, form layers, and the shortest contact between those is Te–Te at 4.30 Å.", "The formation energy is relative to hcp Tm (taken without spin, though weak 5d moments would lower that metal by about 25 meV per atom in r²SCAN with 4f frozen) and trigonal Te.", "No lower state came from starting with parallel spins."]}, "run_times": {"relaxation_and_ground_state": ["The learned potential PET-OMat, first guess at the structure, which DFT may not use (14 atoms): 9 s on 4 vCPUs (AMD EPYC).", "Our DFT code, r²SCAN+rVV10 single point (14 atoms, 42 k-points, spin-polarised): 34 s on 4 vCPUs (AMD EPYC).", "Our DFT code, r²SCAN+rVV10 single point, 4 runs (14 atoms): from 11 s (112 k-points, light settings) to 16 s (112 k-points, spin-polarised, light settings) on 16 vCPUs (AMD EPYC), summing to 52 s.", "Our DFT code, r²SCAN+rVV10 relaxation, 4 runs (14 atoms): from 18 s (80 k-points, 6 steps) to 29 s (240 k-points, 6 steps) on 16 vCPUs (AMD EPYC), summing to 87 s.", "Our DFT code, r²SCAN+rVV10 single point with band energies (14 atoms, 108 k-points, bands at 120 k-points): 25 s on 16 vCPUs (AMD EPYC)."]}}